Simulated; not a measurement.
{"material": "amorphous P₀.₆Al₀.₄O₂.₁ on GaN", "family": "amorphous insulators on GaN and silicon carbide", "design": {"channel": "GaN", "host": "P", "guest": "Al", "share": 0.4, "nitrogen": 0}, "what": "one periodic stack of amorphous P₀.₆Al₀.₄O₂.₁ and GaN(0001), with two interfaces", "formula": "Al16Ga120H18N120O93P24", "method": "Quenched from the melt with the learned potential PET-MAD, and partly relaxed in r²SCAN with the channel's inner planes held. The barriers use this stack's line-up, HSE06 edges for the channel, and dielectric-dependent PBE0 edges for the vibrating glass. The channel is two mirrored halves, whose backs are capped with hydrogen and face each other across a gap.", "check_against_measurements": {"summary": "Barriers for holes were compared with 18 photoemission values from three groups, mostly of simple oxides on GaN. A change of insulator within one group's values was 0.63 eV off, against 1.03 eV for predicting no change, but among the metal oxides alone it was hardly better than predicting no change. Barriers for electrons failed the same check (1.6 eV off, no better than no change), and oxynitrides, the interface's own dipole and the other properties are unchecked.", "properties": {"barrier for holes": {"bar": "missed, with an error in a change of 0.63 eV, where 0.5 was allowed and predicting no change gives 1.03", "least_change_taken_as_resolved": "0.65 eV"}}, "failed": {"barrier for electrons": "an error in a change of 1.63 eV, against a bar of 0.50 and 1.60 for predicting no change"}}, "known_limit": "Against 12 measured cases on GaN and SiC, ten of this method's conduction edges were within about 0.8 eV, as often high as low. MgO's was about 3 eV too low, and that of an oxide of Al and Ti 1.5 eV too high. So a change in the barrier for electrons between insulators was no better than predicting none.", "caveats": ["By our own rule, a cell is partly crystallised if its cations' strongest Bragg peak is over half a perfect crystal's. Glassy ones have 0.15 to 0.4 of it, and some lie between.", "The hybrid's gaps of these glasses can miss those of real films by about 2 eV either way. Silica's is 9.9 eV against a measured 8.9 (Afanas'ev and Stesmans, 2000), and MgO's barriers on GaN are 2.3 eV for holes and 0.1 for electrons, against a measured 1.2 and 2.8 (Supardan and colleagues, 2019)."], "quench_ps": 13.8, "partly_crystallised": false, "strongest_bragg_peak_of_the_cations": 0.243, "barriers_ev": {"electrons": 4.145, "holes": 1.947}, "r2scan_gap_at_one_k_point_ev": 1.198, "largest_force_left_ev_angstrom": 0.231, "structure_from_learned_potential": {"lattice_angstrom": [[9.567, 5.524, 0.0], [-9.567, 5.524, 0.0], [0.0, 0.0, 47.822]], "sites_fractional": [["Ga", 0.0134, 0.5011, 0.586], ["Ga", 0.1648, 0.8396, 0.5845], ["Ga", 0.0006, 0.0017, 0.5844], ["Ga", 0.1643, 0.3352, 0.5888], ["Ga", 0.3185, 0.6561, 0.5873], ["Ga", 0.3426, 0.1701, 0.588], ["Ga", 0.5006, 0.4997, 0.5865], ["Ga", 0.6658, 0.8336, 0.5868], ["Ga", 0.4983, 0.9947, 0.5854], ["Ga", 0.671, 0.3356, 0.5831], ["Ga", 0.8411, 0.6704, 0.5866], ["Ga", 0.8326, 0.1682, 0.589], ["N", 0.1684, 0.6765, 0.5718], ["N", 0.3366, 0.0034, 0.5734], ["N", 0.1734, 0.1695, 0.5745], ["N", 0.3333, 0.4985, 0.5742], ["N", 0.4945, 0.8248, 0.5734], ["N", 0.5019, 0.3365, 0.5725], ["N", 0.6694, 0.6669, 0.575], ["N", 0.8303, 0.0009, 0.5739], ["N", 0.6644, 0.1632, 0.5733], ["N", 0.8434, 0.5031, 0.5739], ["N", 0.9987, 0.8353, 0.5707], ["N", 0.9986, 0.3277, 0.5727], ["Ga", 0.1673, 0.6682, 0.5317], ["Ga", 0.3338, 0.0008, 0.5323], ["Ga", 0.1683, 0.1677, 0.5331], ["Ga", 0.3327, 0.4996, 0.5329], ["Ga", 0.4988, 0.8314, 0.5326], ["Ga", 0.499, 0.3333, 0.532], ["Ga", 0.6673, 0.6669, 0.5329], ["Ga", 0.8327, 0.0006, 0.5328], ["Ga", 0.667, 0.1655, 0.5323], ["Ga", 0.8361, 0.5015, 0.5324], ["Ga", 0.9998, 0.8335, 0.5312], ["Ga", 0.9998, 0.3318, 0.5325], ["N", 0.0, 0.5, 0.519], ["N", 0.1667, 0.8333, 0.519], ["N", 0.0, 0.0, 0.519], ["N", 0.1667, 0.3333, 0.519], ["N", 0.3333, 0.6667, 0.519], ["N", 0.3333, 0.1667, 0.519], ["N", 0.5, 0.5, 0.519], ["N", 0.6667, 0.8333, 0.519], ["N", 0.5, 0.0, 0.519], ["N", 0.6667, 0.3333, 0.519], ["N", 0.8333, 0.6667, 0.519], ["N", 0.8333, 0.1667, 0.519], ["Ga", 0.0, 0.5, 0.4781], ["Ga", 0.1667, 0.8333, 0.4781], ["Ga", 0.0, 0.0, 0.4781], ["Ga", 0.1667, 0.3333, 0.4781], ["Ga", 0.3333, 0.6667, 0.4781], ["Ga", 0.3333, 0.1667, 0.4781], ["Ga", 0.5, 0.5, 0.4781], ["Ga", 0.6667, 0.8333, 0.4781], ["Ga", 0.5, 0.0, 0.4781], ["Ga", 0.6667, 0.3333, 0.4781], ["Ga", 0.8333, 0.6667, 0.4781], ["Ga", 0.8333, 0.1667, 0.4781], ["N", 0.1667, 0.6667, 0.4647], ["N", 0.3333, 1.0, 0.4647], ["N", 0.1667, 0.1667, 0.4647], ["N", 0.3333, 0.5, 0.4647], ["N", 0.5, 0.8333, 0.4647], ["N", 0.5, 0.3333, 0.4647], ["N", 0.6667, 0.6667, 0.4647], ["N", 0.8333, 1.0, 0.4647], ["N", 0.6667, 0.1667, 0.4647], ["N", 0.8333, 0.5, 0.4647], ["N", 0.0, 0.8333, 0.4647], ["N", 1.0, 0.3333, 0.4647], ["Ga", 0.1667, 0.6667, 0.4238], ["Ga", 0.3333, 1.0, 0.4238], ["Ga", 0.1667, 0.1667, 0.4238], ["Ga", 0.3333, 0.5, 0.4238], ["Ga", 0.5, 0.8333, 0.4238], ["Ga", 0.5, 0.3333, 0.4238], ["Ga", 0.6667, 0.6667, 0.4238], ["Ga", 0.8333, 1.0, 0.4238], ["Ga", 0.6667, 0.1667, 0.4238], ["Ga", 0.8333, 0.5, 0.4238], ["Ga", 0.0, 0.8333, 0.4238], ["Ga", 1.0, 0.3333, 0.4238], ["N", 0.0, 0.5, 0.4104], ["N", 0.1667, 0.8333, 0.4104], ["N", 0.0, 0.0, 0.4104], ["N", 0.1667, 0.3333, 0.4104], ["N", 0.3333, 0.6667, 0.4104], ["N", 0.3333, 0.1667, 0.4104], ["N", 0.5, 0.5, 0.4104], ["N", 0.6667, 0.8333, 0.4104], ["N", 0.5, 0.0, 0.4104], ["N", 0.6667, 0.3333, 0.4104], ["N", 0.8333, 0.6667, 0.4104], ["N", 0.8333, 0.1667, 0.4104], ["Ga", 0.0, 0.5, 0.3695], ["Ga", 0.1667, 0.8333, 0.3695], ["Ga", 0.0, 0.0, 0.3695], ["Ga", 0.1667, 0.3333, 0.3695], ["Ga", 0.3333, 0.6667, 0.3695], ["Ga", 0.3333, 0.1667, 0.3695], ["Ga", 0.5, 0.5, 0.3695], ["Ga", 0.6667, 0.8333, 0.3695], ["Ga", 0.5, 0.0, 0.3695], ["Ga", 0.6667, 0.3333, 0.3695], ["Ga", 0.8333, 0.6667, 0.3695], ["Ga", 0.8333, 0.1667, 0.3695], ["N", 0.1667, 0.6667, 0.3561], ["N", 0.3333, 1.0, 0.3561], ["N", 0.1667, 0.1667, 0.3561], ["N", 0.3333, 0.5, 0.3561], ["N", 0.5, 0.8333, 0.3561], ["N", 0.5, 0.3333, 0.3561], ["N", 0.6667, 0.6667, 0.3561], ["N", 0.8333, 1.0, 0.3561], ["N", 0.6667, 0.1667, 0.3561], ["N", 0.8333, 0.5, 0.3561], ["N", 0.0, 0.8333, 0.3561], ["N", 1.0, 0.3333, 0.3561], ["H", 0.3333, 1.0, 0.3348], ["H", 0.1667, 0.1667, 0.3348], ["H", 0.3333, 0.5, 0.3348], ["H", 0.5, 0.8333, 0.3348], ["H", 0.6667, 0.6667, 0.3348], ["H", 0.6667, 0.1667, 0.3348], ["H", 0.8333, 0.5, 0.3348], ["H", 0.0, 0.8333, 0.3348], ["H", 1.0, 0.3333, 0.3348], ["Ga", 0.0091, 0.5043, 0.9988], ["Ga", 0.1677, 0.8349, 0.9998], ["Ga", 0.0038, 0.9978, 0.0012], ["Ga", 0.1608, 0.3239, 0.001], ["Ga", 0.3428, 0.6688, 0.998], ["Ga", 0.3392, 0.1708, 0.9988], ["Ga", 0.5024, 0.4901, 0.0012], ["Ga", 0.6672, 0.8281, 0.0022], ["Ga", 0.4983, 0.0004, 0.0009], ["Ga", 0.6664, 0.3263, 0.9987], ["Ga", 0.8335, 0.6661, 0.001], ["Ga", 0.8286, 0.159, 0.0027], ["N", 0.1752, 0.6699, 0.012], ["N", 0.3298, 0.9996, 0.0134], ["N", 0.1668, 0.1632, 0.0139], ["N", 0.3317, 0.4947, 0.0112], ["N", 0.5026, 0.8326, 0.0138], ["N", 0.5061, 0.3298, 0.0156], ["N", 0.6681, 0.6631, 0.0148], ["N", 0.8357, 0.9959, 0.0137], ["N", 0.6683, 0.1637, 0.0147], ["N", 0.8386, 0.5, 0.0109], ["N", 0.9995, 0.8295, 0.0142], ["N", 0.9965, 0.333, 0.0133], ["Ga", 0.1685, 0.6677, 0.0536], ["Ga", 0.3327, 0.0007, 0.0539], ["Ga", 0.1678, 0.1662, 0.0544], ["Ga", 0.3335, 0.4998, 0.0535], ["Ga", 0.4998, 0.8333, 0.0543], ["Ga", 0.5007, 0.3323, 0.0548], ["Ga", 0.667, 0.6658, 0.055], ["Ga", 0.8338, 0.9992, 0.0548], ["Ga", 0.6663, 0.1667, 0.0548], ["Ga", 0.8334, 0.4992, 0.0534], ["Ga", 0.0002, 0.8328, 0.0547], ["Ga", 0.9996, 0.334, 0.0544], ["N", 0.0, 0.5, 0.0677], ["N", 0.1667, 0.8333, 0.0677], ["N", 0.0, 0.0, 0.0677], ["N", 0.1667, 0.3333, 0.0677], ["N", 0.3333, 0.6667, 0.0677], ["N", 0.3333, 0.1667, 0.0677], ["N", 0.5, 0.5, 0.0677], ["N", 0.6667, 0.8333, 0.0677], ["N", 0.5, 0.0, 0.0677], ["N", 0.6667, 0.3333, 0.0677], ["N", 0.8333, 0.6667, 0.0677], ["N", 0.8333, 0.1667, 0.0677], ["Ga", 0.0, 0.5, 0.1086], ["Ga", 0.1667, 0.8333, 0.1086], ["Ga", 0.0, 0.0, 0.1086], ["Ga", 0.1667, 0.3333, 0.1086], ["Ga", 0.3333, 0.6667, 0.1086], ["Ga", 0.3333, 0.1667, 0.1086], ["Ga", 0.5, 0.5, 0.1086], ["Ga", 0.6667, 0.8333, 0.1086], ["Ga", 0.5, 0.0, 0.1086], ["Ga", 0.6667, 0.3333, 0.1086], ["Ga", 0.8333, 0.6667, 0.1086], ["Ga", 0.8333, 0.1667, 0.1086], ["N", 0.1667, 0.6667, 0.122], ["N", 0.3333, 1.0, 0.122], ["N", 0.1667, 0.1667, 0.122], ["N", 0.3333, 0.5, 0.122], ["N", 0.5, 0.8333, 0.122], ["N", 0.5, 0.3333, 0.122], ["N", 0.6667, 0.6667, 0.122], ["N", 0.8333, 1.0, 0.122], ["N", 0.6667, 0.1667, 0.122], ["N", 0.8333, 0.5, 0.122], ["N", 0.0, 0.8333, 0.122], ["N", 1.0, 0.3333, 0.122], ["Ga", 0.1667, 0.6667, 0.1629], ["Ga", 0.3333, 1.0, 0.1629], ["Ga", 0.1667, 0.1667, 0.1629], ["Ga", 0.3333, 0.5, 0.1629], ["Ga", 0.5, 0.8333, 0.1629], ["Ga", 0.5, 0.3333, 0.1629], ["Ga", 0.6667, 0.6667, 0.1629], ["Ga", 0.8333, 1.0, 0.1629], ["Ga", 0.6667, 0.1667, 0.1629], ["Ga", 0.8333, 0.5, 0.1629], ["Ga", 0.0, 0.8333, 0.1629], ["Ga", 1.0, 0.3333, 0.1629], ["N", 0.0, 0.5, 0.1763], ["N", 0.1667, 0.8333, 0.1763], ["N", 0.0, 0.0, 0.1763], ["N", 0.1667, 0.3333, 0.1763], ["N", 0.3333, 0.6667, 0.1763], ["N", 0.3333, 0.1667, 0.1763], ["N", 0.5, 0.5, 0.1763], ["N", 0.6667, 0.8333, 0.1763], ["N", 0.5, 0.0, 0.1763], ["N", 0.6667, 0.3333, 0.1763], ["N", 0.8333, 0.6667, 0.1763], ["N", 0.8333, 0.1667, 0.1763], ["Ga", 0.0, 0.5, 0.2172], ["Ga", 0.1667, 0.8333, 0.2172], ["Ga", 0.0, 0.0, 0.2172], ["Ga", 0.1667, 0.3333, 0.2172], ["Ga", 0.3333, 0.6667, 0.2172], ["Ga", 0.3333, 0.1667, 0.2172], ["Ga", 0.5, 0.5, 0.2172], ["Ga", 0.6667, 0.8333, 0.2172], ["Ga", 0.5, 0.0, 0.2172], ["Ga", 0.6667, 0.3333, 0.2172], ["Ga", 0.8333, 0.6667, 0.2172], ["Ga", 0.8333, 0.1667, 0.2172], ["N", 0.1667, 0.6667, 0.2306], ["N", 0.3333, 1.0, 0.2306], ["N", 0.1667, 0.1667, 0.2306], ["N", 0.3333, 0.5, 0.2306], ["N", 0.5, 0.8333, 0.2306], ["N", 0.5, 0.3333, 0.2306], ["N", 0.6667, 0.6667, 0.2306], ["N", 0.8333, 1.0, 0.2306], ["N", 0.6667, 0.1667, 0.2306], ["N", 0.8333, 0.5, 0.2306], ["N", 0.0, 0.8333, 0.2306], ["N", 1.0, 0.3333, 0.2306], ["H", 0.3333, 1.0, 0.2519], ["H", 0.1667, 0.1667, 0.2519], ["H", 0.3333, 0.5, 0.2519], ["H", 0.5, 0.8333, 0.2519], ["H", 0.6667, 0.6667, 0.2519], ["H", 0.6667, 0.1667, 0.2519], ["H", 0.8333, 0.5, 0.2519], ["H", 0.0, 0.8333, 0.2519], ["H", 1.0, 0.3333, 0.2519], ["O", 0.913, 0.3219, 0.9394], ["P", 0.9521, 0.1118, 0.8562], ["O", 0.4132, 0.1763, 0.6257], ["O", 0.1192, 0.8253, 0.9613], ["O", 0.4878, 0.9538, 0.6244], ["O", 0.0015, 0.9721, 0.962], ["O", 0.8565, 0.7119, 0.9581], ["O", 0.0103, 0.8551, 0.9171], ["O", 0.8456, 0.199, 0.6876], ["O", 0.1545, 0.3262, 0.7219], ["O", 0.5254, 0.8959, 0.8701], ["O", 0.0999, 0.6417, 0.6609], ["P", 0.1715, 0.2915, 0.6573], ["O", 0.9018, 0.6229, 0.6905], ["O", 0.5101, 0.8551, 0.67], ["O", 0.2496, 0.0685, 0.8867], ["O", 0.3948, 0.6011, 0.7891], ["P", 0.9748, 0.4811, 0.8106], ["O", 0.5674, 0.4929, 0.9661], ["P", 0.6159, 0.9473, 0.7916], ["Al", 0.7184, 0.5308, 0.8046], ["O", 0.3806, 0.855, 0.7135], ["O", 0.7131, 0.5613, 0.7687], ["P", 0.2258, 0.0441, 0.7227], ["O", 0.0752, 0.8237, 0.8551], ["O", 0.7589, 0.0768, 0.7902], ["O", 0.6763, 0.1377, 0.9083], ["P", 0.6132, 0.4428, 0.7484], ["P", 0.1407, 0.6264, 0.7614], ["P", 0.9471, 0.2017, 0.9463], ["O", 0.9276, 0.1003, 0.726], ["P", 0.8126, 0.148, 0.718], ["P", 0.3616, 0.2193, 0.8927], ["O", 0.2918, 0.3065, 0.8992], ["O", 0.0812, 0.5434, 0.9606], ["Al", 0.1686, 0.4794, 0.708], ["O", 0.4872, 0.4902, 0.6258], ["O", 0.5534, 0.5094, 0.728], ["O", 0.1118, 0.5607, 0.7923], ["O", 0.5443, 0.9455, 0.8197], ["O", 0.5751, 0.149, 0.8521], ["P", 0.0742, 0.197, 0.7398], ["O", 0.607, 0.1795, 0.6575], ["O", 0.2016, 0.5613, 0.7421], ["O", 0.0168, 0.8658, 0.6648], ["O", 0.1522, 0.1155, 0.7421], ["O", 0.1408, 0.4131, 0.667], ["Al", 0.9518, 0.8033, 0.698], ["O", 0.323, 0.0339, 0.7444], ["O", 0.6837, 0.5011, 0.9217], ["Al", 0.9369, 0.1881, 0.7985], ["O", 0.6558, 0.7821, 0.9639], ["O", 0.5639, 0.8834, 0.9282], ["P", 0.5532, 0.2591, 0.6409], ["P", 0.952, 0.6821, 0.8469], ["O", 0.5986, 0.5906, 0.8143], ["O", 0.3926, 0.6813, 0.9598], ["P", 0.9655, 0.5461, 0.6766], ["O", 0.3056, 0.6316, 0.6872], ["O", 0.1877, 0.2975, 0.6257], ["O", 0.8377, 0.1899, 0.6259], ["P", 0.5976, 0.2956, 0.8544], ["O", 0.4906, 0.0064, 0.9643], ["Al", 0.3814, 0.9174, 0.7479], ["O", 0.0992, 0.8945, 0.7191], ["Al", 0.0762, 0.9323, 0.8828], ["O", 0.6362, 0.817, 0.7928], ["O", 0.3592, 0.2319, 0.9639], ["O", 0.3338, 0.3729, 0.6682], ["O", 0.5477, 0.6521, 0.9233], ["O", 0.6547, 0.2943, 0.9615], ["O", 0.2392, 0.7791, 0.7657], ["Al", 0.8017, 0.5017, 0.8989], ["O", 0.986, 0.9675, 0.6219], ["O", 0.6307, 0.3794, 0.8281], ["O", 0.527, 0.7403, 0.7149], ["Al", 0.6292, 0.66, 0.7084], ["P", 0.5194, 0.6624, 0.8066], ["Al", 0.5262, 0.3267, 0.9474], ["P", 0.451, 0.8256, 0.8431], ["O", 0.9891, 0.1629, 0.9192], ["O", 0.5213, 0.9422, 0.7687], ["O", 0.2939, 0.1265, 0.6978], ["O", 0.3712, 0.6956, 0.6309], ["O", 0.847, 0.4649, 0.7967], ["O", 0.0062, 0.4846, 0.7029], ["O", 0.8064, 0.0895, 0.8608], ["P", 0.4327, 0.7719, 0.6982], ["O", 0.6327, 0.8341, 0.6265], ["O", 0.8055, 0.1, 0.9605], ["O", 0.8671, 0.4233, 0.6588], ["O", 0.5642, 0.5931, 0.6733], ["O", 0.452, 0.2829, 0.865], ["O", 0.4983, 0.7139, 0.8368], ["P", 0.0033, 0.8461, 0.9489], ["O", 0.6707, 0.033, 0.7226], ["O", 0.8826, 0.7053, 0.6245], ["O", 0.1413, 0.5156, 0.6136], ["O", 0.8657, 0.6326, 0.8735], ["Al", 0.6165, 0.0584, 0.9395], ["O", 0.7983, 0.7834, 0.7087], ["P", 0.4848, 0.4616, 0.6568], ["O", 0.4624, 0.2322, 0.9149], ["Al", 0.133, 0.3044, 0.8999], ["O", 0.7113, 0.3641, 0.8764], ["O", 0.9725, 0.001, 0.8715], ["O", 0.0841, 0.1599, 0.6713], ["Al", 0.6724, 0.6235, 0.9424], ["O", 0.9774, 0.1051, 0.8249], ["O", 0.7133, 0.4147, 0.7292], ["Al", 0.2031, 0.5753, 0.6475], ["P", 0.5064, 0.8394, 0.6373], ["O", 0.071, 0.2561, 0.9659], ["O", 0.0622, 0.2585, 0.8668], ["O", 0.9633, 0.535, 0.9142], ["Al", 0.8769, 0.4408, 0.7327], ["O", 0.8638, 0.2777, 0.7376], ["O", 0.0486, 0.2276, 0.7697], ["O", 0.1423, 0.456, 0.9158], ["O", 0.8677, 0.6815, 0.8222], ["Al", 0.7923, 0.2374, 0.6561], ["P", 0.0333, 0.4752, 0.932], ["P", 0.5297, 0.7511, 0.943], ["O", 0.5466, 0.3636, 0.6629], ["O", 0.145, 0.8623, 0.6223], ["Al", 0.6508, 0.074, 0.8751], ["O", 0.5085, 0.3178, 0.7635], ["O", 0.9644, 0.3417, 0.8166], ["P", 0.0074, 0.8501, 0.6338], ["O", 0.0054, 0.5714, 0.8387], ["O", 0.9963, 0.5913, 0.751], ["O", 0.6681, 0.3589, 0.6208], ["O", 0.3022, 0.774, 0.8404]]}, "structure_after_r2scan": {"lattice_angstrom": [[9.567, 5.524, 0.0], [-9.567, 5.524, 0.0], [0.0, 0.0, 47.822]], "sites_fractional": [["Ga", 0.0107, 0.5018, 0.5861], ["Ga", 0.1626, 0.84, 0.5846], ["Ga", 0.9979, 0.002, 0.5845], ["Ga", 0.162, 0.3346, 0.5884], ["Ga", 0.3138, 0.6552, 0.5879], ["Ga", 0.3395, 0.17, 0.5879], ["Ga", 0.4976, 0.4998, 0.5866], ["Ga", 0.6625, 0.8337, 0.5874], ["Ga", 0.4962, 0.9949, 0.5855], ["Ga", 0.6677, 0.3356, 0.5835], ["Ga", 0.8387, 0.6707, 0.5868], ["Ga", 0.8302, 0.17, 0.5893], ["N", 0.166, 0.6772, 0.5716], ["N", 0.3347, 0.0036, 0.5734], ["N", 0.1708, 0.1691, 0.5743], ["N", 0.3308, 0.4992, 0.5741], ["N", 0.4918, 0.8247, 0.5736], ["N", 0.4992, 0.3369, 0.5724], ["N", 0.6671, 0.6674, 0.5751], ["N", 0.8277, 0.0016, 0.5743], ["N", 0.662, 0.164, 0.5733], ["N", 0.8404, 0.5031, 0.5741], ["N", 0.9965, 0.8356, 0.5707], ["N", 0.997, 0.3288, 0.5728], ["Ga", 0.1672, 0.6684, 0.5317], ["Ga", 0.3337, 0.0009, 0.5325], ["Ga", 0.1681, 0.1676, 0.5332], ["Ga", 0.3324, 0.4998, 0.533], ["Ga", 0.4984, 0.8314, 0.5328], ["Ga", 0.4988, 0.3334, 0.5321], ["Ga", 0.6671, 0.6672, 0.5332], ["Ga", 0.8322, 0.0007, 0.5331], ["Ga", 0.6667, 0.1656, 0.5325], ["Ga", 0.8359, 0.5016, 0.5327], ["Ga", 0.9997, 0.8334, 0.5313], ["Ga", 0.9996, 0.332, 0.5326], ["N", 0.0, 0.5, 0.519], ["N", 0.1667, 0.8333, 0.519], ["N", 0.0, 0.0, 0.519], ["N", 0.1667, 0.3333, 0.519], ["N", 0.3333, 0.6667, 0.519], ["N", 0.3333, 0.1667, 0.519], ["N", 0.5, 0.5, 0.519], ["N", 0.6667, 0.8333, 0.519], ["N", 0.5, 0.0, 0.519], ["N", 0.6667, 0.3333, 0.519], ["N", 0.8333, 0.6667, 0.519], ["N", 0.8333, 0.1667, 0.519], ["Ga", 0.0, 0.5, 0.4781], ["Ga", 0.1667, 0.8333, 0.4781], ["Ga", 0.0, 0.0, 0.4781], ["Ga", 0.1667, 0.3333, 0.4781], ["Ga", 0.3333, 0.6667, 0.4781], ["Ga", 0.3333, 0.1667, 0.4781], ["Ga", 0.5, 0.5, 0.4781], ["Ga", 0.6667, 0.8333, 0.4781], ["Ga", 0.5, 0.0, 0.4781], ["Ga", 0.6667, 0.3333, 0.4781], ["Ga", 0.8333, 0.6667, 0.4781], ["Ga", 0.8333, 0.1667, 0.4781], ["N", 0.1667, 0.6667, 0.4647], ["N", 0.3333, 1.0, 0.4647], ["N", 0.1667, 0.1667, 0.4647], ["N", 0.3333, 0.5, 0.4647], ["N", 0.5, 0.8333, 0.4647], ["N", 0.5, 0.3333, 0.4647], ["N", 0.6667, 0.6667, 0.4647], ["N", 0.8333, 1.0, 0.4647], ["N", 0.6667, 0.1667, 0.4647], ["N", 0.8333, 0.5, 0.4647], ["N", 0.0, 0.8333, 0.4647], ["N", 1.0, 0.3333, 0.4647], ["Ga", 0.1667, 0.6667, 0.4238], ["Ga", 0.3333, 1.0, 0.4238], ["Ga", 0.1667, 0.1667, 0.4238], ["Ga", 0.3333, 0.5, 0.4238], ["Ga", 0.5, 0.8333, 0.4238], ["Ga", 0.5, 0.3333, 0.4238], ["Ga", 0.6667, 0.6667, 0.4238], ["Ga", 0.8333, 1.0, 0.4238], ["Ga", 0.6667, 0.1667, 0.4238], ["Ga", 0.8333, 0.5, 0.4238], ["Ga", 0.0, 0.8333, 0.4238], ["Ga", 1.0, 0.3333, 0.4238], ["N", 0.0, 0.5, 0.4104], ["N", 0.1667, 0.8333, 0.4104], ["N", 0.0, 0.0, 0.4104], ["N", 0.1667, 0.3333, 0.4104], ["N", 0.3333, 0.6667, 0.4104], ["N", 0.3333, 0.1667, 0.4104], ["N", 0.5, 0.5, 0.4104], ["N", 0.6667, 0.8333, 0.4104], ["N", 0.5, 0.0, 0.4104], ["N", 0.6667, 0.3333, 0.4104], ["N", 0.8333, 0.6667, 0.4104], ["N", 0.8333, 0.1667, 0.4104], ["Ga", 0.0, 0.5, 0.3695], ["Ga", 0.1667, 0.8333, 0.3695], ["Ga", 0.0, 0.0, 0.3695], ["Ga", 0.1667, 0.3333, 0.3695], ["Ga", 0.3333, 0.6667, 0.3695], ["Ga", 0.3333, 0.1667, 0.3695], ["Ga", 0.5, 0.5, 0.3695], ["Ga", 0.6667, 0.8333, 0.3695], ["Ga", 0.5, 0.0, 0.3695], ["Ga", 0.6667, 0.3333, 0.3695], ["Ga", 0.8333, 0.6667, 0.3695], ["Ga", 0.8333, 0.1667, 0.3695], ["N", 0.1667, 0.6667, 0.3561], ["N", 0.3333, 1.0, 0.3561], ["N", 0.1667, 0.1667, 0.3561], ["N", 0.3333, 0.5, 0.3561], ["N", 0.5, 0.8333, 0.3561], ["N", 0.5, 0.3333, 0.3561], ["N", 0.6667, 0.6667, 0.3561], ["N", 0.8333, 1.0, 0.3561], ["N", 0.6667, 0.1667, 0.3561], ["N", 0.8333, 0.5, 0.3561], ["N", 0.0, 0.8333, 0.3561], ["N", 1.0, 0.3333, 0.3561], ["H", 0.3333, 1.0, 0.3348], ["H", 0.1667, 0.1667, 0.3348], ["H", 0.3333, 0.5, 0.3348], ["H", 0.5, 0.8333, 0.3348], ["H", 0.6667, 0.6667, 0.3348], ["H", 0.6667, 0.1667, 0.3348], ["H", 0.8333, 0.5, 0.3348], ["H", 0.0, 0.8333, 0.3348], ["H", 1.0, 0.3333, 0.3348], ["Ga", 0.0083, 0.5047, 0.9986], ["Ga", 0.1668, 0.8356, 0.9993], ["Ga", 0.0027, 0.998, 0.0011], ["Ga", 0.1606, 0.3246, 0.0005], ["Ga", 0.3423, 0.6699, 0.9978], ["Ga", 0.3385, 0.1724, 0.9984], ["Ga", 0.5015, 0.4904, 0.0014], ["Ga", 0.6665, 0.8287, 0.0023], ["Ga", 0.4969, 0.0009, 0.0007], ["Ga", 0.6645, 0.3257, 0.9982], ["Ga", 0.8322, 0.6663, 0.0007], ["Ga", 0.8285, 0.1594, 0.0024], ["N", 0.1746, 0.6707, 0.0117], ["N", 0.3285, 0.0005, 0.0132], ["N", 0.166, 0.1639, 0.0137], ["N", 0.3311, 0.4957, 0.0112], ["N", 0.502, 0.8332, 0.0138], ["N", 0.5058, 0.3301, 0.0156], ["N", 0.6679, 0.664, 0.0149], ["N", 0.8352, 0.9963, 0.0138], ["N", 0.6677, 0.1639, 0.0144], ["N", 0.8375, 0.4999, 0.0106], ["N", 0.9987, 0.8297, 0.0141], ["N", 0.9963, 0.3336, 0.0132], ["Ga", 0.1685, 0.668, 0.0534], ["Ga", 0.3323, 0.0008, 0.0538], ["Ga", 0.1677, 0.1664, 0.0542], ["Ga", 0.3332, 0.4998, 0.0534], ["Ga", 0.4998, 0.8336, 0.0543], ["Ga", 0.5007, 0.3322, 0.0548], ["Ga", 0.6671, 0.666, 0.055], ["Ga", 0.8339, 0.9994, 0.0548], ["Ga", 0.6662, 0.1668, 0.0546], ["Ga", 0.8331, 0.4992, 0.0531], ["Ga", 0.0, 0.8327, 0.0546], ["Ga", 0.9995, 0.334, 0.0543], ["N", 0.0, 0.5, 0.0677], ["N", 0.1667, 0.8333, 0.0677], ["N", 0.0, 0.0, 0.0677], ["N", 0.1667, 0.3333, 0.0677], ["N", 0.3333, 0.6667, 0.0677], ["N", 0.3333, 0.1667, 0.0677], ["N", 0.5, 0.5, 0.0677], ["N", 0.6667, 0.8333, 0.0677], ["N", 0.5, 0.0, 0.0677], ["N", 0.6667, 0.3333, 0.0677], ["N", 0.8333, 0.6667, 0.0677], ["N", 0.8333, 0.1667, 0.0677], ["Ga", 0.0, 0.5, 0.1086], ["Ga", 0.1667, 0.8333, 0.1086], ["Ga", 0.0, 0.0, 0.1086], ["Ga", 0.1667, 0.3333, 0.1086], ["Ga", 0.3333, 0.6667, 0.1086], ["Ga", 0.3333, 0.1667, 0.1086], ["Ga", 0.5, 0.5, 0.1086], ["Ga", 0.6667, 0.8333, 0.1086], ["Ga", 0.5, 0.0, 0.1086], ["Ga", 0.6667, 0.3333, 0.1086], ["Ga", 0.8333, 0.6667, 0.1086], ["Ga", 0.8333, 0.1667, 0.1086], ["N", 0.1667, 0.6667, 0.122], ["N", 0.3333, 1.0, 0.122], ["N", 0.1667, 0.1667, 0.122], ["N", 0.3333, 0.5, 0.122], ["N", 0.5, 0.8333, 0.122], ["N", 0.5, 0.3333, 0.122], ["N", 0.6667, 0.6667, 0.122], ["N", 0.8333, 1.0, 0.122], ["N", 0.6667, 0.1667, 0.122], ["N", 0.8333, 0.5, 0.122], ["N", 0.0, 0.8333, 0.122], ["N", 1.0, 0.3333, 0.122], ["Ga", 0.1667, 0.6667, 0.1629], ["Ga", 0.3333, 1.0, 0.1629], ["Ga", 0.1667, 0.1667, 0.1629], ["Ga", 0.3333, 0.5, 0.1629], ["Ga", 0.5, 0.8333, 0.1629], ["Ga", 0.5, 0.3333, 0.1629], ["Ga", 0.6667, 0.6667, 0.1629], ["Ga", 0.8333, 1.0, 0.1629], ["Ga", 0.6667, 0.1667, 0.1629], ["Ga", 0.8333, 0.5, 0.1629], ["Ga", 0.0, 0.8333, 0.1629], ["Ga", 1.0, 0.3333, 0.1629], ["N", 0.0, 0.5, 0.1763], ["N", 0.1667, 0.8333, 0.1763], ["N", 0.0, 0.0, 0.1763], ["N", 0.1667, 0.3333, 0.1763], ["N", 0.3333, 0.6667, 0.1763], ["N", 0.3333, 0.1667, 0.1763], ["N", 0.5, 0.5, 0.1763], ["N", 0.6667, 0.8333, 0.1763], ["N", 0.5, 0.0, 0.1763], ["N", 0.6667, 0.3333, 0.1763], ["N", 0.8333, 0.6667, 0.1763], ["N", 0.8333, 0.1667, 0.1763], ["Ga", 0.0, 0.5, 0.2172], ["Ga", 0.1667, 0.8333, 0.2172], ["Ga", 0.0, 0.0, 0.2172], ["Ga", 0.1667, 0.3333, 0.2172], ["Ga", 0.3333, 0.6667, 0.2172], ["Ga", 0.3333, 0.1667, 0.2172], ["Ga", 0.5, 0.5, 0.2172], ["Ga", 0.6667, 0.8333, 0.2172], ["Ga", 0.5, 0.0, 0.2172], ["Ga", 0.6667, 0.3333, 0.2172], ["Ga", 0.8333, 0.6667, 0.2172], ["Ga", 0.8333, 0.1667, 0.2172], ["N", 0.1667, 0.6667, 0.2306], ["N", 0.3333, 1.0, 0.2306], ["N", 0.1667, 0.1667, 0.2306], ["N", 0.3333, 0.5, 0.2306], ["N", 0.5, 0.8333, 0.2306], ["N", 0.5, 0.3333, 0.2306], ["N", 0.6667, 0.6667, 0.2306], ["N", 0.8333, 1.0, 0.2306], ["N", 0.6667, 0.1667, 0.2306], ["N", 0.8333, 0.5, 0.2306], ["N", 0.0, 0.8333, 0.2306], ["N", 1.0, 0.3333, 0.2306], ["H", 0.3333, 1.0, 0.2519], ["H", 0.1667, 0.1667, 0.2519], ["H", 0.3333, 0.5, 0.2519], ["H", 0.5, 0.8333, 0.2519], ["H", 0.6667, 0.6667, 0.2519], ["H", 0.6667, 0.1667, 0.2519], ["H", 0.8333, 0.5, 0.2519], ["H", 0.0, 0.8333, 0.2519], ["H", 1.0, 0.3333, 0.2519], ["O", 0.9063, 0.3217, 0.9394], ["P", 0.9386, 0.1089, 0.8561], ["O", 0.4052, 0.1778, 0.6259], ["O", 0.1183, 0.8291, 0.9609], ["O", 0.4865, 0.9577, 0.6245], ["O", 0.9997, 0.9742, 0.9619], ["O", 0.8551, 0.7138, 0.958], ["O", 0.006, 0.8569, 0.9168], ["O", 0.8337, 0.1976, 0.6877], ["O", 0.1481, 0.3336, 0.7217], ["O", 0.508, 0.896, 0.8694], ["O", 0.0871, 0.642, 0.6606], ["P", 0.1624, 0.2957, 0.6572], ["O", 0.8936, 0.6277, 0.6909], ["O", 0.5052, 0.858, 0.6704], ["O", 0.2398, 0.069, 0.8864], ["O", 0.3804, 0.6038, 0.7888], ["P", 0.963, 0.4808, 0.8102], ["O", 0.57, 0.4963, 0.9668], ["P", 0.6109, 0.9533, 0.7902], ["Al", 0.7057, 0.5284, 0.8026], ["O", 0.3741, 0.8603, 0.7138], ["O", 0.7219, 0.5775, 0.7667], ["P", 0.2178, 0.0496, 0.7224], ["O", 0.0644, 0.8223, 0.8546], ["O", 0.7556, 0.0787, 0.7873], ["O", 0.6627, 0.1379, 0.9077], ["P", 0.6142, 0.4532, 0.7484], ["P", 0.1298, 0.6306, 0.7613], ["P", 0.945, 0.2046, 0.9464], ["O", 0.9239, 0.1055, 0.7258], ["P", 0.8047, 0.1472, 0.7182], ["P", 0.3511, 0.2203, 0.8922], ["O", 0.2816, 0.3077, 0.8985], ["O", 0.0735, 0.5443, 0.9601], ["Al", 0.1597, 0.4854, 0.7082], ["O", 0.4787, 0.4916, 0.6257], ["O", 0.5481, 0.5119, 0.7277], ["O", 0.0998, 0.5626, 0.7919], ["O", 0.553, 0.9562, 0.8198], ["O", 0.5651, 0.1513, 0.8513], ["P", 0.0693, 0.2046, 0.7398], ["O", 0.5977, 0.1819, 0.6579], ["O", 0.1932, 0.5683, 0.7419], ["O", 0.0138, 0.8678, 0.6649], ["O", 0.1491, 0.1251, 0.7419], ["O", 0.132, 0.4172, 0.6667], ["Al", 0.9436, 0.8083, 0.6981], ["O", 0.3174, 0.0424, 0.7439], ["O", 0.6755, 0.4982, 0.9223], ["Al", 0.9295, 0.1905, 0.7981], ["O", 0.6549, 0.784, 0.9641], ["O", 0.5666, 0.8886, 0.9284], ["P", 0.5446, 0.2615, 0.6411], ["P", 0.9393, 0.6811, 0.8465], ["O", 0.5877, 0.5916, 0.8113], ["O", 0.3923, 0.6847, 0.9597], ["P", 0.9543, 0.5484, 0.677], ["O", 0.2947, 0.6378, 0.687], ["O", 0.1802, 0.3, 0.6255], ["O", 0.8296, 0.197, 0.6259], ["P", 0.5871, 0.2976, 0.854], ["O", 0.4818, 0.0018, 0.9642], ["Al", 0.3693, 0.9214, 0.7482], ["O", 0.09, 0.9005, 0.7195], ["Al", 0.0671, 0.9324, 0.8821], ["O", 0.6236, 0.8182, 0.7901], ["O", 0.3595, 0.2399, 0.9641], ["O", 0.3248, 0.3774, 0.6681], ["O", 0.5472, 0.6554, 0.9235], ["O", 0.6469, 0.2886, 0.961], ["O", 0.2259, 0.7838, 0.7656], ["Al", 0.7916, 0.5017, 0.8985], ["O", 0.9849, 0.9688, 0.6219], ["O", 0.6214, 0.3838, 0.8282], ["O", 0.5132, 0.7372, 0.7151], ["Al", 0.621, 0.6633, 0.7082], ["P", 0.5096, 0.6659, 0.8049], ["Al", 0.5256, 0.3322, 0.9465], ["P", 0.4462, 0.8314, 0.8411], ["O", 0.9834, 0.1639, 0.9191], ["O", 0.5103, 0.952, 0.7691], ["O", 0.2832, 0.1286, 0.697], ["O", 0.3659, 0.6999, 0.6314], ["O", 0.8347, 0.4613, 0.7961], ["O", 0.9957, 0.4857, 0.7029], ["O", 0.7935, 0.086, 0.8616], ["P", 0.424, 0.7754, 0.6985], ["O", 0.6276, 0.8347, 0.627], ["O", 0.8058, 0.1035, 0.9614], ["O", 0.8531, 0.4253, 0.6596], ["O", 0.5552, 0.5964, 0.6731], ["O", 0.4406, 0.283, 0.8646], ["O", 0.4966, 0.721, 0.8355], ["P", 0.0013, 0.8484, 0.9486], ["O", 0.666, 0.028, 0.7232], ["O", 0.8812, 0.7065, 0.6246], ["O", 0.139, 0.5222, 0.6139], ["O", 0.8547, 0.6333, 0.8734], ["Al", 0.6074, 0.0623, 0.9391], ["O", 0.7887, 0.7898, 0.7073], ["P", 0.4758, 0.4644, 0.6568], ["O", 0.4521, 0.2343, 0.9146], ["Al", 0.1231, 0.3052, 0.899], ["O", 0.6985, 0.3641, 0.8764], ["O", 0.9613, 0.9989, 0.8711], ["O", 0.0737, 0.1639, 0.6708], ["Al", 0.6706, 0.6261, 0.9426], ["O", 0.9609, 0.1016, 0.8247], ["O", 0.7037, 0.4135, 0.7286], ["Al", 0.1966, 0.5814, 0.6482], ["P", 0.5023, 0.842, 0.6378], ["O", 0.0722, 0.2631, 0.9652], ["O", 0.0492, 0.2562, 0.8663], ["O", 0.9524, 0.534, 0.9141], ["Al", 0.867, 0.4405, 0.7329], ["O", 0.8536, 0.2775, 0.7375], ["O", 0.044, 0.2347, 0.7697], ["O", 0.1326, 0.457, 0.915], ["O", 0.8544, 0.679, 0.8219], ["Al", 0.7829, 0.2404, 0.6567], ["P", 0.0243, 0.4755, 0.9316], ["P", 0.5301, 0.7555, 0.943], ["O", 0.5371, 0.366, 0.663], ["O", 0.1431, 0.8631, 0.6224], ["Al", 0.6372, 0.0732, 0.8745], ["O", 0.5165, 0.3367, 0.7666], ["O", 0.9549, 0.3424, 0.8164], ["P", 0.006, 0.8515, 0.634], ["O", 0.9925, 0.5702, 0.8384], ["O", 0.9852, 0.5931, 0.7507], ["O", 0.6592, 0.3607, 0.621], ["O", 0.2995, 0.7806, 0.8354]]}, "definitions": "The barrier for holes is the channel's valence edge less the insulator's, and that for electrons is the insulator's conduction edge less the channel's. By our own rule, the glass's valence edge passes over one filled level for every 20 anions, which in oxides usually puts it 0.2 to 0.7 eV under the highest, and with nitrogen can put it further. Its conduction edge passes over up to as many empty levels that are spread over fewer than ten atoms.", "run_times": ["r²SCAN and HSE06 on the channel's crystal (4 atoms): 11 s on 16 vCPUs (Intel Xeon).", "melt, quench and vibrations of the glass with PET-MAD, 6 runs (118 atoms): 1,364 to 1,932 s each on 4 vCPUs (AMD EPYC, Intel Xeon).", "r²SCAN relaxation of the glass in the DFT code, 6 runs (118 atoms): 126 to 935 s each on 16 vCPUs (AMD EPYC, Intel Xeon).", "levels of the glass in the DFT code, once with HSE06 and twice with dielectric-dependent PBE0, 6 runs (118 atoms): 244 to 458 s each on 16 vCPUs (AMD EPYC, Intel Xeon).", "melt and quench of the insulator on the channel with PET-MAD, 10 runs (301 atoms): 722 to 1,872 s each on 16 vCPUs (AMD EPYC, Intel Xeon).", "r²SCAN relaxation of the stack in the DFT code, 10 runs (391 atoms): 508 to 863 s each on 16 vCPUs (AMD EPYC, Intel Xeon)."]}